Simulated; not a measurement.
{"formula": "BaNiPdSn2", "space_group": "I-4m2", "property": "Bader charges", "method": {"name": "r²SCAN, with Bader's analysis of the density", "program": "our DFT code", "known_error": "In our tests on over 100 crystals, our DFT code's and VASP's mean charges of an element differed by 0.01 e in the median, and by about 0.3 e at most, in perchlorates, where our DFT code's match a calculation with all the electrons."}, "notes": ["A Bader charge is not an oxidation state: in a salt it's usually smaller, and in an alloy it also counts how the atoms share the space.", "Our own script averages the atoms' charges, and gives any maximum of the density on a bond between two like atoms of a non-metal or metalloid to those atoms.", "Electrons between the atoms, as in an electride, count as an atom's unless the density has a maximum there.", "The values leave out spin–orbit coupling."], "structure": {"cell": {"a": 4.685, "c": 11.145}, "sites": [["Ba", "2a", 0, 0, 0], ["Ni", "2c", 0, 0.5, 0.25], ["Pd", "2d", 0, 0.5, 0.75], ["Sn", "4e", 0, 0, 0.3535]], "relaxed_in": "r²SCAN", "starting_structure": "a calculated one from the Alexandria database"}, "values": {"mean_charges_e": {"Ba": 1.3, "Ni": -0.38, "Pd": -0.78, "Sn": -0.07}, "mean_basin_volumes_Å3": {"Ba": 27.1, "Ni": 18.4, "Pd": 23.1, "Sn": 26.9}}, "ground_state": {"method": "r²SCAN", "program": "our DFT code", "energy_above_hull_meV_per_atom": 70, "magnetic_order": "none"}, "run_times": {"this_property": ["Our DFT code, r²SCAN single point with Bader charges (5 atoms, 864 k-points): 32 s on 4 vCPUs (AMD EPYC)."]}}